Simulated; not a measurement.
{"fragment": "RuCl4", "formula": "RuCl4", "covered_by": "CH3*, 7 in the cell, or 7.2 a nm²", "face": "CsCl-type RuSi(110)", "about": "Part of a network of reactions for the thermal atomic layer deposition of RuSi on itself. The slab was cut from the crystal at rev-vdW-DF2's lattice (a = 2.931 Å), and is 6.3 Å thick, with its lowest 50% of atoms held and Ru and Si outermost. In rev-vdW-DF2 it had the lowest surface energy of 8 endings of 5 low-index faces that aren't polar, each in its smallest cell, at chemical potentials midway between those of the film's equilibria with its two neighbouring solids. In rev-vdW-DF2's tests of this slab with Cl, CO and an adatom, a finer k-mesh than the energies' moved an energy of adsorption by up to 0.03 eV (1.5%), a wider cell (where the site was the same) by 0.02 eV (1.1%), and more held layers by 0.04 eV (2.2%), where the percentages are of those energies' mean size. The film is taken to be this form of the crystal, though it may grow in another, or be amorphous.", "method": "Plane-wave PAW DFT in our DFT code. rev-vdW-DF2 made the structures and vibrations, from starts that learned potentials proposed, and r²SCAN+rVV10, optB88-vdW and RPBE are single points on those structures. optB88-vdW is close kin to rev-vdW-DF2, so their agreement shows little. RPBE has no dispersion, so it binds large fragments too weakly, to the slab and to each other. A star marks what is adsorbed. Energies are electronic, with no zero-point energy unless they say so. PET-MAD ran with D3 dispersion. The slab is Ru32Si32, with its lowest 32 atoms held, in a cell of 0.97 nm² by 27.5 Å, with a dipole correction. Its k-mesh is 2×2 shifted for structures and 3×3 for energies, which are extrapolated from a Gaussian smearing of 0.2 eV. Each energy had a search for lower electronic states. rev-vdW-DF2's also tested for a magnet, and the other methods have spin only where it found one. In a bond or a structure the slab's atoms are marked (s) and the layer's (l), and z is from the slab's highest atom under the layer alone. Atoms count as bonded within 1.22 times the sum of their covalent radii plus 0.1 Å, and hollows of different stacking aren't told apart. Wavenumbers are with the slab held still, so by the reduced mass the stretch of a bond to one of its atoms is too low, by up to about half where that atom is much the lighter. The layer is held still too, so the stretch of a heavy atom's bond to one of its light atoms can be several times too low. The layer's copies are spectators, and whatever the equation names is added to them. Every structure has that same count, which stay whole on the slab but are arranged anew, and its energy is taken against the layer alone, as its own search arranged it, which needn't be the lowest way. What is added can squeeze the spectators into the rest of a small cell, which can cost more than on a wide face at this coverage. Only a metal atom that is added, bare or in a complex, may bond to spectators, and not if one of its ligands is their like. Any other bond to one counts as another species, and so as another step. Whether such a layer would form, or last at a process's temperature, isn't tested here.", "the_layer_alone_in_rev-vdW-DF2": {"copies_by_their_bonds": {"C to 1 Ru": 5, "C to 1 Si": 2}}, "known_errors": ["Against 9 binding energies of H, O and small molecules on Ru, Rh and Ir, derived from measurements, the mean absolute error was 0.33 eV (29% of the mean size) in rev-vdW-DF2, 0.49 (43%) in r²SCAN+rVV10, 0.33 (29%) in optB88-vdW and 0.29 (25%) in RPBE. In rev-vdW-DF2, all of them were too strong. RPBE's error is mostly that of NH₃ and two alkanes, which it binds too weakly or not at all. In rev-vdW-DF2, 7 differences between them of over 0.2 eV (0.61 on average) were 25% off, and 100% had the right sign. So rev-vdW-DF2 missed our pass mark (0.2 eV and 25%, with differences under 50% off and 85% right in sign). Trends between faces are barely tested. No measured case had a halogen, a precursor or a large ligand, or was on Mo or a compound.", "In all 26 whole reactions that were checked against tabulated enthalpies (of metal halides, carbonyls and RuO₄), all four methods put the way from the gaseous precursor to the film too far uphill, by a mean 1.6 to 1.9 eV a molecule (47% to 57% of the mean size). Their spread doesn't show this error, and how it's shared among the steps is unknown.", "That check is of clean faces. Among spectators only two values were checked, water's binding among O on Ru and CO's barrier to burning among O on Rh (with 0.44 of a layer, against the measured 0.5), and the mean absolute error was 0.18 eV (20% of the mean size) in rev-vdW-DF2, 0.33 (37%) in r²SCAN+rVV10, 0.18 (21%) in optB88-vdW and 0.27 (30%) in RPBE. These are too few for a pass.", "A lower arrangement may exist. A fragment that is no step's reactant has seldom had such a start.", "Of 161 random states and tops on covered faces, a search twice as long from another seed found one lower by over 0.1 eV for 29 (18%), by 1.12 eV at most, and only a higher one for 25. It found one for 1 of the 2 that had none.", "In 14 random cases with no spin in the narrower cells, VASP's r²SCAN+rVV10 gave the saddles' heights over their two ends within 0.008 eV of this program's on average (1.0% of their mean size), and 0.04 eV at worst."], "search": "The learned potential PET-MAD relaxed 112 starts, and then 96 changes to the lowest. The starts brought the free molecule down onto the layer or into a hole in it, or took its poses from the clean face, so a lower form may lie behind a barrier. Some were set aside, as one of the slab's atoms left its site (2 starts); two spectators came within bonding distance (1 start). Another learned potential relaxed the lowest again. DFT relaxed 7 of the proposed structures. The given state is from one that was taken from the path of a step.", "reaction": "RuCl4(g) → RuCl4*", "its_energy_eV": {"covered": {"rev-vdW-DF2": -1.84, "r²SCAN+rVV10": -2.33, "optB88-vdW": -1.7, "RPBE": 1.25, "range": "3.58 eV, 201% of their mean size (0.63 eV without RPBE)", "signs": "differ, but only by RPBE's"}, "clean": {"rev-vdW-DF2": -4.35, "r²SCAN+rVV10": -4.6, "optB88-vdW": -4.27, "RPBE": -2.34}}, "rise_from_the_clean_face_eV": {"rev-vdW-DF2": 2.51, "r²SCAN+rVV10": 2.27, "optB88-vdW": 2.57, "RPBE": 3.59, "range": "1.32 eV, 48% of their mean size (0.30 eV without RPBE)", "signs": "agree"}, "entrance": "PET-MAD pressed the molecule through the layer onto the slab and lifted it off in several ways, and DFT relaxed only the highest point of the lowest one or two, with the height of its centre held and springs that keep its bonds from stretching far, which can raise it. A point whose layer then moved by over 0.8 Å is passed over, so the easiest way in may be lower. It lay 3.5 Å from the slab, and at -0.28 eV against the free molecule in rev-vdW-DF2. So no clear barrier over the gas was seen, but the potential may hide one further in. The layer moved by up to 0.4 Å in that relaxation, so a point further in may lie higher.", "in_rev-vdW-DF2": {"bonded": "Ru to 2 Ru and 2 Si; Cl to 1 Ru (×2); Cl to 1 Ru and 1 Si; Ru to a spectator's C", "bonded_on_the_clean_face": "Ru to 2 Ru and 1 Si; Cl to 1 Ru (×4)", "bonds_to_the_slab_Å": {"Ru1–Si(s)": [2.49, 2.64], "Ru1–Ru(s)": [2.9, 2.91], "Cl2–Ru(s)": [2.44], "Cl4–Ru(s)": [2.62], "Cl4–Si(s)": [2.67], "Cl5–Ru(s)": [2.56]}, "own_bonds_Å": {"Ru1–Cl2": 2.4, "Ru1–Cl3": 2.37, "Ru1–Cl4": 2.46, "Ru1–Cl5": 2.44}, "bader_charge_e": -1.2, "bader_charges_e": {"Ru1": 0.58, "Cl2": -0.45, "Cl3": -0.45, "Cl4": -0.45, "Cl5": -0.44}, "work_function_eV": {"the_layer_alone": 4.73, "with_it": 5.3}, "wavenumbers_cm-1": "75 119 135 145 159 180 188 202 214 228 240 254 269 301 334", "to_the_nearest_spectators_Å": ["Ru1–C(l) 2.01", "Cl2–H(l) 2.35", "Cl2–H(l) 2.35"], "structure_Å": "Ru1 0.00 0.00 1.40; Cl2 1.43 -1.92 1.62; Cl3 0.05 -0.14 3.77; Cl4 2.18 1.10 1.72; Cl5 -2.20 -1.02 1.69; Si(s) 0.92 1.43 -0.61; Si(s) -0.76 -1.07 -0.72; Ru(s) 1.72 -1.12 -0.66; Ru(s) -1.57 1.47 -0.55; Ru(s) 3.40 1.29 -0.59; Ru(s) -3.29 -0.91 -0.62; C(l) -1.04 1.67 1.80; H(l) 2.93 -3.73 1.70; H(l) 1.03 -4.21 1.93"}, "notes": ["Each method takes the free molecule at its own lowest spin, with 0 unpaired electrons in rev-vdW-DF2, but 4 in r²SCAN+rVV10. On the surface they all began from rev-vdW-DF2's spin, so one that favours another may bind it too weakly, by up to several tenths of an eV."], "doubts": ["Some of these results are doubtful; see the notes after them."], "notes_on_the_results": {"doubts": ["RuCl4*, with the layer, moves an atom of the slab by about 0.84 Å, so it doesn't simply lie on the face as that was cut."]}, "run_times": ["a search for a fragment's layers with the learned potential PET-MAD (120 atoms): 3,605 s on 16 vCPUs (AMD EPYC).", "anneals by molecular dynamics, and relaxations with a learned potential, and not DFT (92 atoms): 105 s on one shared H100.", "relaxations with a learned potential, and not DFT, 2 runs (92 to 97 atoms): 2 s each on one shared H100.", "rev-vdW-DF2 relaxation of a slab in our DFT code, 12 runs (92 to 97 atoms): 71 to 514 s each on 16 vCPUs (AMD EPYC, Intel Xeon).", "rev-vdW-DF2 single point on a slab in our DFT code, with a search for lower electronic states, 5 runs (92 to 97 atoms): 33 to 872 s each on 16 vCPUs (AMD EPYC, Intel Xeon).", "a search for a fragment's poses with the learned potential PET-MAD (69 atoms): 687 s on 16 vCPUs (AMD EPYC).", "a search for a fragment's poses among spectators with the learned potential PET-MAD (97 atoms): 1,976 s on 16 vCPUs (Intel Xeon).", "r²SCAN+rVV10 single point on a slab in our DFT code, with a search for lower electronic states, 3 runs (92 to 97 atoms): 97 to 1,351 s each on 16 vCPUs (AMD EPYC, Intel Xeon).", "optB88-vdW single point on a slab in our DFT code, with a search for lower electronic states, 3 runs (92 to 97 atoms): 136 to 665 s each on 16 vCPUs (Intel Xeon).", "RPBE single point on a slab in our DFT code, with a search for lower electronic states, 3 runs (92 to 97 atoms): 38 to 651 s each on 16 vCPUs (Intel Xeon).", "rev-vdW-DF2 force constants of an adsorbate by finite differences in our DFT code (97 atoms): 557 s on 16 vCPUs (Intel Xeon).", "rev-vdW-DF2 relaxation with a molecule's height held in our DFT code, with the learned potential PET-MAD choosing the steps, 2 runs (97 atoms): 211 to 608 s each on 16 vCPUs (AMD EPYC)."]}